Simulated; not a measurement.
{"formula": "RbClO4", "space_group": "Pnma", "property": "band gap", "method": {"name": "HSE06, without phonons or spin–orbit coupling, but for the values that name the coupling", "program": "dft"}, "notes": ["HSE06's band edges were sought on its k-mesh, at points where the ground state's bands lie at or near their edges, and where its own levels pointed to a narrower gap. So a place that symmetry doesn't fix is usually taken from those bands, and is only rough.", "Coordinates of k are in the reciprocal axes of the conventional cell."], "values": {"band_gap_eV": 7.86, "gap_type": "indirect, but nearly direct", "valence_top_at": "near k = (0, 0, 0.33)", "conduction_bottom_at": "Γ", "least_direct_gap_eV": 7.88, "least_direct_gap_at": "Γ", "band_gap_with_spin_orbit_eV": 7.86}, "structure": {"cell": {"a": 9.263, "b": 5.772, "c": 7.482}, "sites": [["Rb", "4c", 0.182, 0.25, 0.1608], ["Cl", "4c", 0.0685, 0.25, 0.6901], ["O", "4c", 0.1859, 0.25, 0.5623], ["O", "4c", 0.4312, 0.25, 0.9005], ["O", "8d", 0.0799, 0.0455, 0.8028]], "relaxed_in": "r²SCAN", "starting_structure": "a measured one from the Crystallography Open Database"}, "ground_state": {"method": "r²SCAN", "program": "dft", "energy_above_hull_meV_per_atom": 19, "band_gap_eV": 6.65, "magnetic_order": "none"}, "notes_on_the_results": {"notes": ["At their nearest, the two edges' k-points lie 0.28 Å⁻¹ apart.", "Spin–orbit coupling doesn't change the gap in r²SCAN on this structure, and so is taken not to change HSE06's."], "on_the_method": {"known_error": "In our tests on 19 crystals other than halides to which it gave over 6 eV, HSE06 missed the measured gap, mostly an edge of absorption, by 0.65 eV on average, and was usually too narrow."}}, "run_times": {"this_property": ["HSE06 single point with band energies (24 atoms, 18 k-points, bands at 7 k-points): 28 s on 16 vCPUs (AMD EPYC).", "r²SCAN+SOC single point with band energies (24 atoms, 24 k-points, with a search for the band edges over many further k-points): 20 s on 16 vCPUs (AMD EPYC).", "Together these used 13 vCPU-minutes.", "Of these, the runs added for a study of the band edges with spin–orbit coupling (methods run: r²SCAN+SOC) used 5.3 vCPU-minutes.", "A calculation may also rest on runs that weren't added for it."]}}